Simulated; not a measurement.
{"formula": "HfIr3Al2", "space_group": "P4/mmm", "property": "Mössbauer parameters", "of": {"nucleus": "193Ir"}, "method": {"name": "r²SCAN", "program": "dft", "known_error": "These runs use's own PAW data, which differ from the ground state's."}, "notes": ["Spin–orbit coupling is left out, which can move the gradients at and beside Hf and Ir. In our tests it moved some heavy elements' by next to nothing, and Bi's in Bi₂Se₃ by over half."], "caution": "Some of these results are doubtful; see the notes after them.", "values": {"sites": {"Ir1": {"isomer_shift_mm_per_s": -0.51, "quadrupole_splitting_mm_per_s": -0.42, "Vzz_1e21_V_per_m2": -2.75, "asymmetry": 0, "Vzz_axis": "along c"}, "Ir2": {"isomer_shift_mm_per_s": 0.44, "quadrupole_splitting_mm_per_s": -0.34, "Vzz_1e21_V_per_m2": -2.2, "asymmetry": 0, "Vzz_axis": "along c"}}, "mean_isomer_shift_mm_per_s": 0.13}, "structure": {"cell": {"a": 2.972, "c": 9.962}, "sites": [["Hf", "1a", 0, 0, 0], ["Ir", "1d", 0.5, 0.5, 0.5], ["Ir", "2h", 0.5, 0.5, 0.1929], ["Al", "2g", 0, 0, 0.3447]], "relaxed_in": "r²SCAN", "starting_structure": "a calculated one from the Alexandria database"}, "ground_state": {"method": "r²SCAN", "program": "dft", "energy_above_hull_meV_per_atom": 12, "magnetic_order": "none"}, "notes_on_the_results": {"notes": ["The parameters are for atoms at rest. Velocities are for the γ ray of 73 keV. The splitting has the sign of eQVzz, for the ground level's tabulated quadrupole moment Q of +751 mb (Stone, IAEA, INDC(NDS)-0833, 2021). A site's number counts its element's sites in the structure's order.", "At Ir1, a coarser mesh of k-points changes the quadrupole splitting by 0.03 mm/s.", "At Ir2, a coarser mesh of k-points changes the quadrupole splitting by 0.02 mm/s.", "By Löwdin's projections in the DFT code, Ir1's d orbitals hold 8.20 electrons, and dxy + dx²−y² − (dxz + dyz)/2 − dz² is −0.06, with z along the axis of Vzz; Ir2's d orbitals hold 8.07 electrons, and dxy + dx²−y² − (dxz + dyz)/2 − dz² is −0.06, with z along the axis of Vzz. These counts move charge from anions to cations, so they compare only between sites with like neighbours, and to about 0.03 electron. A positive imbalance makes Vzz more positive, but uneven p orbitals, which aren't counted, often outweigh it.", "The isomer shift is against Ir metal, from the density at the nucleus by a straight line that is fitted to the measured shifts of 7 sites. So few sites make the known error itself unsure, and five of them are complex ions, which we calculated in salts of our own choice."]}, "run_times": {"this_property": ["r²SCAN single point with electric field gradients (6 atoms, 4,500 k-points): 58 s on 4 vCPUs (Intel Xeon).", "r²SCAN single point with electric field gradients on a coarser k-mesh as a check (6 atoms, 2,048 k-points): 67 s on 4 vCPUs (Intel Xeon).", "r²SCAN single point (6 atoms, 972 k-points): 16 s on 4 vCPUs (AMD EPYC).", "Together these used 9.4 vCPU-minutes."]}}